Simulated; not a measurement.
{"formula": "Se2S", "space_group": "C2", "property": "point defect", "of": {"defect": "As on S's site"}, "method": {"name": "HSE06 supercell at one k-point, with the atoms held where r²SCAN+rVV10 left them after a search in PBEsol, and corrected for its size", "program": "VASP 6.6.1, with our DFT code for the band gap and the permittivities, and pydefect 0.10.1 for the correction"}, "notes": ["Charges from +1 to −1 were calculated, in a supercell of 48 atoms whose images lie 11.5 Å apart. There, at one mean-value k-point, away from Γ, VASP relaxed ten defect structures with PBEsol, and then, with r²SCAN+rVV10, the best at each charge that the defect held. A relaxation stops, often at its first step in the second functional, once it is predicted to gain under 4 meV more in the first or 8 meV in the second, and that gain is counted. One that runs out of steps may have up to 50 meV left. The size correction (after Kumagai and Oba) uses a static permittivity of 6.5 to 12.2 by axis.", "Only the nearest neighbours are listed, so longer bonds may be left out.", "The remaining notes are on the crystal's structure and ground state.", "The gap in r²SCAN+rVV10 is typically 20 to 30% too narrow, by our tests."], "structure": {"cell": {"a": 7.288, "b": 4.448, "c": 4.824, "beta": 90.69}, "sites": [["Se", "4c", 0.1148, 0, 0.3256], ["S", "2a", 0, 0.6933, 0]], "relaxed_in": "r²SCAN+rVV10", "starting_structure": "a calculated one from the Alexandria database"}, "values": {"host_band_gap_eV": 2.05, "stable_charges": [0, -1], "transition_levels": [{"charges": "0/-1", "above_valence_band_eV": 0.92, "below_conduction_band_eV": 1.12}]}, "ground_state": {"method": "r²SCAN+rVV10", "program": "our DFT code", "energy_above_hull_meV_per_atom": 35, "magnetic_order": "none"}, "notes_on_the_results": {"notes": ["VASP then ran HSE06 on three of the defect's structures and on the perfect cell, with the atoms held. Those are the states that were stable in r²SCAN or might become so, and the hybrid hasn't tested any other charge. The valence-band top is the perfect cell's highest level, moved by r²SCAN's step from its k-point to the true top, and the gap of 2.0 eV is HSE06's by our DFT code.", "As the Fermi level rises through the gap, the defect's charge goes from 0 to −1. (0/−1) lies 0.92 eV above the valence-band top and 1.12 eV below the conduction-band bottom. No positive state was found to be stable in the gap (though the crossing (+1/0) lies only 0.41 eV inside the valence band).", "Counting from the valence-band top, the study from r²SCAN+rVV10's energies, in the same gap, has (0/−1) at 0.57 eV.", "At a charge of −1, it has 3 Se at 2.42 to 2.80 Å, where S had 2 Se at 2.24 Å, and lies 0.3 Å off the site. At a charge of 0, with one unpaired electron and 60% of the atoms' spin on one Se and one As, it has 3 Se at 2.43 to 2.64 Å, where S had 2 Se at 2.24 Å, and lies 0.3 Å off the site."], "on_the_method": {"known_error": "Only two deep acceptors' levels were checked, which were 0.06 and 0.13 eV deeper than measured."}}, "run_times": {"this_property": ["Our DFT code, r²SCAN single point, 2 runs (3 atoms): 6 s (128 k-points) and 9 s (486 k-points) on 4 vCPUs (Intel Xeon).", "Our DFT code, r²SCAN single point with band energies, 3 runs (3 atoms, 128 k-points): from 6 s (bands at 27 k-points) to 11 s (bands at 215 k-points) on 4 vCPUs (Intel Xeon), summing to 24 s.", "Our DFT code, HSE06 single point with band energies (3 atoms, 180 k-points, bands at 7 k-points): 59 s on 16 vCPUs (Intel Xeon).", "Our DFT code, r²SCAN single point with band energies (3 atoms, 240 k-points, bands at 4 k-points): 4 s on 4 vCPUs (AMD EPYC).", "Our DFT code, r²SCAN DFPT Γ-point phonons, permittivity and Born charges with their ground state (3 atoms, 180 k-points, further k-points of its own for the field's response): 17 s on 16 vCPUs (Intel Xeon).", "pydefect, finite-size charge corrections, 11 runs: 2 to 3 s each on 4 vCPUs, summing to 23 s.", "Its runs, timed or not, include those on the perfect crystal, and the semilocal search for the defect's structures."]}}